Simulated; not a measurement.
{"material": "amorphous Ge₁₇Si₁₄Se₅₇Te₁₂", "nominal_atomic_percent": {"Ge": 17.0, "Se": 57.0, "Si": 14.0, "Te": 12.0}, "how_its_cells_were_made": "A learned potential (a NEP) cooled 6 melts of about 100 atoms (starting temperature 1200 K) at 0.7 K/ps, under 0.3 GPa, and another, PET-MAD, annealed them. VASP, in r²SCAN+rVV10 without spin, then relaxed each glass's atoms and volume at 0 K. The melts were cooled under a load, which was chosen to bring six trial glasses near their measured densities. So fast a quench leaves more disorder than a real glass has, and the composition may really crystallise or unmix.", "cell": "Number 6 of 6. One cell's values scatter about the glass's.", "atoms_in_the_cell": {"Ge": 17, "Se": 57, "Si": 14, "Te": 12}, "structure": {"method": "A learned potential's quench, last relaxed in r²SCAN+rVV10 by our DFT code.", "cubic_cell_side_angstrom": 14.714, "positions_angstrom": {"Ge": [[9.89, 5.98, 4.46], [13.19, 11.65, 3.43], [4.33, 12.91, 6.06], [7.84, 12.72, 6.8], [1.36, 14.21, 8.44], [12.54, 9.02, 8.83], [1.81, 14.6, 12.27], [5.96, 3.93, 10.5], [11.92, 8.86, 5.73], [14.63, 3.12, 5.53], [6.76, 10.04, 12.11], [9.61, 3.62, 13.75], [7.42, 4.35, 1.98], [13.97, 6.76, 11.58], [3.93, 1.56, 10.44], [3.69, 3.56, 13.14], [7.0, 6.83, 10.39]], "Se": [[5.04, 5.92, 11.43], [14.61, 2.22, 0.33], [11.03, 1.99, 4.24], [1.74, 3.19, 7.07], [6.61, 7.56, 8.19], [5.72, 2.04, 12.02], [7.6, 10.55, 5.88], [1.97, 2.38, 11.55], [4.74, 2.95, 8.69], [1.44, 7.65, 11.24], [8.31, 11.76, 2.37], [8.12, 4.75, 9.98], [5.5, 9.37, 3.09], [5.55, 13.14, 4.0], [12.07, 6.91, 4.31], [0.95, 11.31, 12.49], [12.48, 6.82, 9.77], [1.45, 8.87, 3.6], [10.88, 13.68, 12.34], [12.51, 10.89, 10.31], [2.68, 14.5, 6.23], [3.37, 14.0, 10.17], [12.46, 14.0, 6.53], [4.74, 9.7, 10.92], [7.76, 11.99, 11.18], [12.26, 13.74, 2.68], [5.73, 5.99, 2.37], [2.25, 3.75, 3.22], [3.72, 2.11, 0.41], [1.21, 11.7, 8.71], [7.36, 4.14, 14.32], [9.44, 2.26, 11.81], [11.25, 10.71, 4.41], [7.99, 14.21, 14.25], [8.32, 8.24, 11.75], [3.45, 10.69, 6.0], [9.91, 1.68, 8.0], [2.09, 8.78, 14.7], [9.52, 4.64, 6.37], [8.65, 8.1, 1.2], [6.03, 10.42, 14.34], [9.83, 10.74, 14.07], [5.82, 13.3, 7.89], [9.69, 5.02, 2.33], [9.57, 12.78, 8.41], [10.69, 1.94, 0.36], [13.66, 10.51, 1.37], [13.96, 9.09, 6.93], [12.62, 5.33, 0.68], [13.0, 3.16, 7.26], [0.12, 12.07, 5.08], [0.03, 1.11, 4.26], [1.65, 5.22, 14.62], [8.79, 14.19, 5.21], [13.33, 8.33, 13.25], [8.16, 7.55, 4.88], [13.9, 4.39, 11.94]], "Si": [[12.63, 0.35, 4.52], [7.12, 7.76, 2.85], [1.98, 11.0, 4.28], [0.74, 9.09, 12.88], [1.86, 3.22, 1.04], [8.05, 10.23, 0.69], [14.58, 11.9, 10.51], [10.96, 2.88, 6.34], [14.29, 4.31, 14.17], [9.77, 0.66, 13.4], [1.17, 10.06, 1.64], [10.26, 14.39, 6.96], [6.69, 11.17, 3.86], [8.99, 12.58, 13.0]], "Te": [[2.67, 12.04, 2.09], [5.9, 10.0, 8.65], [0.79, 5.38, 8.03], [3.08, 6.9, 7.97], [10.23, 8.74, 7.69], [10.88, 5.88, 13.64], [5.95, 4.71, 6.12], [14.14, 14.33, 11.0], [5.17, 2.36, 4.91], [0.11, 5.06, 3.79], [7.28, 2.09, 3.22], [3.97, 6.5, 5.44]]}}, "density": {"method": "The volume that VASP's r²SCAN+rVV10 gave after the learned potential's quench.", "known_error": "It was about 4% under the measured density in 32 chalcogenide glasses and films.", "g_per_cm3": 3.99}, "thermal_conductivity": {"method": "Calculated by the harmonic theory of Allen and Feldman, in r²SCAN+rVV10 without spin, by our plane-wave PAW DFT code. That relaxed the cell's atoms again at its volume, to 0.003 eV/Å, and found its force constants by perturbation theory, at 300 eV and Γ. They were interpolated to 4×4×4 wavevectors, with the long-ranged forces of the Born charges. A mode's diffusivity sums its couplings to the others by the heat flux, and we gave that sum's delta function a Gaussian's standard deviation of 0.42 meV, which is four spacings of the lower half of the modes. The modes have Bose–Einstein statistics, and the structure is frozen at every temperature. Anharmonicity, the long free paths of sound waves, any electrons' heat and a film's interfaces are left out.", "known_error": "It usually reads low, and it failed its check on changes. For about 35 chalcogenide glasses and films at room temperature, it gave a median of about 0.75 of the measured value, and 0.6 to 1.15 for eight in ten. Most bulk selenides read about 0.7, as did Ge₂Sb₂Te₅, the best-measured film, while one laboratory's films and two Te-rich glasses mostly read high. It followed the changes among bulk Ge–Ga–Se glasses, but among like tellurides it did worse than assuming none. Other temperatures are unchecked, and many such glasses soften or crystallise below 600 K.", "at_300_k_w_per_m_k": 0.136, "along_x_y_and_z_at_300_k_w_per_m_k": [0.115, 0.167, 0.127], "by_temperature_w_per_m_k": {"100 K": 0.121, "150 K": 0.129, "200 K": 0.133, "250 K": 0.135, "300 K": 0.136, "400 K": 0.138, "500 K": 0.138, "600 K": 0.139}}, "dielectric_response": {"method": "Perturbation theory in r²SCAN+rVV10 by our DFT code, on one shifted k-point, with the ions' part from the harmonic modes at Γ. One soft mode can dominate that part in a cell.", "known_error": "These weren't checked against measurements, and defect levels in a quenched cell's gap can inflate them. In 99 chalcogenide cells the electronic constant was a median 6% above that of a method in VASP, and the static one 9%.", "electronic_dielectric_constant": 5.97, "static_dielectric_constant": 8.16, "mean_born_charges_e": {"Ge": 2.28, "Se": -1.25, "Si": 2.41, "Te": -0.1}}, "run_times": ["r²SCAN+rVV10 relaxation, perturbation theory with a field and Allen–Feldman sums in our DFT code (100 atoms): 1,280 s on 16 vCPUs (AMD EPYC)."]}